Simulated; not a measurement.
{"formula": "CuGeAsS", "space_group": "R3m", "property": "point defect", "of": {"defect": "Mg on Cu's site"}, "method": {"name": "HSE06 supercell at one k-point, with the atoms held where r²SCAN left them after a search in PBEsol, and corrected for its size", "program": "VASP 6.6.1, with our DFT code for the band gap and the permittivities, and pydefect 0.10.1 for the correction", "known_error": "Twenty donors' levels were 0.13 eV from measured ones on average, but the eight deeper than 0.1 eV were 0.3 off and the worst 1.2; those tests had no host whose gap r²SCAN closes."}, "notes": ["Charges from +1 to −1 were calculated, in a supercell of 48 atoms whose images lie 10.2 Å apart. There, at one mean-value k-point, away from Γ, VASP relaxed nine defect structures with PBEsol, and then, with r²SCAN, the best at each charge that the defect held. A relaxation stops, often at its first step in the second functional, once it is predicted to gain under 4 meV more in the first or 8 meV in the second, and that gain is counted. One that runs out of steps may have up to 50 meV left. The size correction (after Kumagai and Oba) uses a static permittivity of 11.7 to 11.8 by axis, from our DFT code's perturbation theory with r²SCAN. That functional gives this crystal next to no gap, so the permittivity is a rough one, from a coarse k-mesh that avoids the points of high symmetry, and with the response to a field in HSE06.", "A shallow level's depth isn't the hybrid's own, since the model takes its mass and permittivity from the study in r²SCAN.", "The remaining notes are on the crystal's structure and ground state.", "r²SCAN puts Cu's and Ag's filled d levels too high, so such a compound's gap is typically 0.6 to 1.1 eV too narrow, and can close."], "caution": "Some of these results are doubtful; see the notes after them.", "values": {"host_band_gap_eV": 0.39, "stable_charges": [1, 0], "transition_levels": [{"charges": "+1/0", "above_valence_band_eV": 0.37, "below_conduction_band_eV": 0.02, "kind": "shallow donor"}]}, "structure": {"cell": {"a": 3.843, "c": 18.811}, "sites": [["Cu", "3a", 0, 0, 0], ["Ge", "3a", 0, 0, 0.4823], ["As", "3a", 0, 0, 0.8728], ["S", "3a", 0, 0, 0.3642]], "relaxed_in": "r²SCAN", "starting_structure": "a calculated one from the Alexandria database"}, "ground_state": {"method": "r²SCAN", "program": "our DFT code", "energy_above_hull_meV_per_atom": 0, "magnetic_order": "none"}, "notes_on_the_results": {"notes": ["VASP then ran HSE06 on two of the defect's structures and on the perfect cell, with the atoms held. Those are the states that were stable in r²SCAN or might become so, and the hybrid hasn't tested any other charge. The valence-band top is the perfect cell's highest level, moved by r²SCAN's step from its k-point to the true top, and the gap of 0.4 eV is HSE06's by our DFT code.", "As the Fermi level rises through the gap, the defect's charge goes from +1 to 0. (+1/0) is shallow: no deeper state of its electron was found, and a hydrogen-like model with a calculated band mass of 0.2 free-electron masses binds it by roughly 0.02 eV. No negative state was found to be stable in the gap.", "Counting from the valence-band top, the study from r²SCAN's energies, in the same gap, has (+1/0) shallow, about 0.02 eV from the conduction-band bottom by a hydrogen-like model.", "At a charge of +1, it has 3 S at 2.40 Å and 1 As at 2.60 Å, where Cu had 3 S at 2.29 Å and 1 As at 2.39 Å.", "In HSE06 some of the charge is in a band at a charge of 0, so that state is left out.", "At a charge of −1 the extra electrons spread widely from each of the search's usual starting structures that settled in PBEsol, whose conduction band lies too low. So four distorted starting structures were relaxed again at a k-point where that band lies 0.40 eV higher. The lowest structure that kept those electrons localised was relaxed in r²SCAN at the usual k-point, and kept them there too.", "These further numbers aren't settled. A state at a charge of 0 isn't counted, since some of the charge is in a band. If it is counted, then by HSE06's own states, at +1 and 0, (+1/0) lies 0.43 eV inside the conduction band. The energy of so spread an electron depends on the cell. At its one k-point, the perfect crystal's lowest empty level lies 0.77 eV above the conduction-band bottom, and the electron gains up to 0.14 eV by exchange with itself.", "With so narrow a gap in r²SCAN the bands are far from parabolic, so the band mass is rough, and so is a shallow level's depth. Only the nearest neighbours are listed, so longer bonds may be left out.", "In r²SCAN the crystal's bands meet or nearly do, so its step to the valence-band top is rough."]}, "run_times": {"this_property": ["Our DFT code, r²SCAN single point, 2 runs (4 atoms): 3 s (108 k-points) and 12 s (2,916 k-points) on 4 vCPUs (AMD EPYC).", "Our DFT code, HSE06 single point with band energies, 3 runs (4 atoms, 196 k-points): from 29 s to 47 s (both of those: bands at 3 k-points) on 16 vCPUs (AMD EPYC), summing to 1.9 min.", "Our DFT code, HSE06 single point (4 atoms, 196 k-points): 29 s on 16 vCPUs (AMD EPYC).", "Our DFT code, r²SCAN single point with band energies (4 atoms, 256 k-points, bands at 4 k-points): 7 s on 4 vCPUs (AMD EPYC).", "Our DFT code, r²SCAN DFPT permittivity and Born charges with their ground state, stopped by an error (4 atoms, 108 k-points): 6 s on 16 vCPUs (AMD EPYC).", "Our DFT code, HSE06 DFPT permittivity and Born charges with their ground state (4 atoms, 108 k-points): 8.4 min on 16 vCPUs (AMD EPYC).", "Our DFT code, r²SCAN DFPT Γ-point phonons with their ground state (4 atoms, 108 k-points): 3.8 min on 4 vCPUs (AMD EPYC).", "pydefect, finite-size charge corrections, 10 runs: 1 to 3 s each on 4 vCPUs (AMD EPYC), summing to 24 s.", "Its runs, timed or not, include those on the perfect crystal, and the semilocal search for the defect's structures."]}}